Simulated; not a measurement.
{"formula": "BiRuTe", "space_group": "P2_1/c", "property": "lattice thermal conductivity", "of": {"temperature_K": 600}, "method": {"name": "the phonons' Boltzmann equation with three-phonon, four-phonon and isotope scattering, and wave-like tunnelling between branches, on forces from r²SCAN", "program": "The DFT code, phono3py 4.13 and FourPhonon 1.3, with our own scripts for the force constants", "known_error": "In our test of r²SCAN near 300 K on 44 crystals that are bonded in three dimensions, it lay typically 13% above single crystals' measured values and 50% above polycrystals', and one in ten was off by a factor of 2."}, "notes": ["The crystal is taken as perfectly ordered, and any mixing of its elements on one kind of site, as in a solid solution, would usually lower the conductivity, and greatly if their masses differ widely.", "The conductivity is a mean over directions, for the perfect lattice as it is at 0 K, whether or not that survives to this temperature.", "The force constants were fitted to the forces in 118 randomly displaced supercells, with Born charges found by perturbation theory with r²SCAN.", "The strongest bonds set the cubic forces' share, which says little of a loosely held atom.", "The carriers' medians are weighted by the heat that each mode carries, and that of the free path needn't be the product of the other two. These medians follow whichever modes still carry the heat, so more scattering can raise them.", "Branches are counted from the lowest at each wavevector.", "The phonons' mesh has 729 wavevectors, and a listed mode's share of the heat is that of all its equivalent wavevectors together. The modes nearest Γ also stand for the longer waves that the mesh misses, so their shares, and those of the lowest frequencies, depend on the mesh.", "Tunnelling between branches is in the conductivity, and is left out of the shares of the heat and of the medians.", "The grains' walls are taken to scatter every phonon. The values by axis within one grain include tunnelling.", "Wavevectors q are in the reciprocal axes of the conventional cell.", "The vibrations are calculated without spin–orbit coupling, which can shift them with such heavy atoms.", "The remaining notes are on the crystal's structure and ground state.", "Without spin–orbit coupling, the gap in r²SCAN of a compound of Pb, Bi or Po can be far wider than the real one, as it is in PbTe and Bi₂Te₃."], "values": {"conductivity_W_per_m_K": 5.2, "conductivity_by_axis_W_per_m_K": {"a": 5.2, "b": 5.3, "c": 5.4}, "principal_conductivities_W_per_m_K": [4.9, 5.3, 5.5], "isotopically_pure_conductivity_W_per_m_K": 5.3, "conductivity_in_100_nm_grains_W_per_m_K": 3.2, "conductivity_by_axis_within_one_100_nm_grain_W_per_m_K": {"a": 3.1, "b": 3.3, "c": 3.2}, "frequency_below_which_heat_is_carried_in_100_nm_grains_cm-1": {"50%": 57, "90%": 121}, "percent_of_heat_by_the_lowest_three_branches_in_100_nm_grains": 68, "lattice_thermal_diffusivity_mm2_per_s": 3.0, "isochoric_heat_capacity_MJ_per_m3_K": 1.73, "heat_carriers": {"median_free_path_nm": 58, "median_speed_km_per_s": 2.3, "median_lifetime_ps": 22, "percent_of_heat_capacity_that_carries_half_the_heat": 1.1}, "frequency_below_which_heat_is_carried_cm-1": {"50%": 47, "90%": 92}, "percent_of_heat_by_frequency_cm-1": {"0 to 20": 10, "20 to 40": 31, "40 to 60": 28, "60 to 80": 17, "80 to 100": 6, "100 to 120": 2, "120 to 140": 4, "over 140": 3}, "percent_of_heat_by_branch": {"1": 33, "2": 22, "3": 24, "4": 3, "5": 5, "6": 2, "7 to 36": 12}, "modes_that_carry_the_most_heat": [{"branch": 3, "at": "q = (0, 0, 1/9)", "equivalent_wavevectors": 2, "frequency_cm-1": 26, "speed_km_per_s": 4.3, "lifetime_ps": 81, "percent_of_heat": 2.2}, {"branch": 3, "at": "q = (1/9, 0, −1/9)", "equivalent_wavevectors": 2, "frequency_cm-1": 27, "speed_km_per_s": 4.2, "lifetime_ps": 82, "percent_of_heat": 2.1}, {"branch": 1, "at": "q = (0, 1/9, 0)", "equivalent_wavevectors": 2, "frequency_cm-1": 13, "speed_km_per_s": 2.3, "lifetime_ps": 260, "percent_of_heat": 1.9}, {"branch": 3, "at": "q = (1/9, 0, 0)", "equivalent_wavevectors": 2, "frequency_cm-1": 26, "speed_km_per_s": 4.3, "lifetime_ps": 68, "percent_of_heat": 1.8}, {"branch": 1, "at": "q = (0, 0, 1/9)", "equivalent_wavevectors": 2, "frequency_cm-1": 14, "speed_km_per_s": 2.4, "lifetime_ps": 200, "percent_of_heat": 1.6}, {"branch": 3, "at": "q = (0, 1/9, 0)", "equivalent_wavevectors": 2, "frequency_cm-1": 26, "speed_km_per_s": 4.6, "lifetime_ps": 48, "percent_of_heat": 1.4}, {"branch": 3, "at": "q = (0, 1/9, 1/9)", "equivalent_wavevectors": 4, "frequency_cm-1": 35, "speed_km_per_s": 4.3, "lifetime_ps": 32, "percent_of_heat": 1.4}, {"branch": 1, "at": "q = (1/9, 0, 0)", "equivalent_wavevectors": 2, "frequency_cm-1": 13, "speed_km_per_s": 2.2, "lifetime_ps": 200, "percent_of_heat": 1.4}], "heat_capacity_weighted_anharmonic_linewidth_percent_of_frequency": 0.95, "cubic_forces_at_classical_thermal_displacements_percent_of_harmonic": 19, "four_phonon_percent_of_heat_carrying_phonons_scattering": 4, "tunnelling_percent_of_conductivity": 2}, "structure": {"cell": {"a": 6.806, "b": 6.679, "c": 6.845, "beta": 114.38}, "sites": [["Bi", "4e", 0.1407, 0.143, 0.3797], ["Ru", "4e", 0.286, 0.5067, 0.2963], ["Te", "4e", 0.349, 0.6363, 0.6758]], "relaxed_in": "r²SCAN", "starting_structure": "a calculated one, made by putting other elements into a structure from the Materials Project or the Crystallography Open Database and relaxing it with the learned potential PET-OMat"}, "ground_state": {"method": "r²SCAN", "program": "dft", "energy_above_hull_meV_per_atom": 0, "magnetic_order": "none"}, "notes_on_the_results": {"notes": ["The direction of the lowest principal value lies 23° from the normal to b and c.", "The conductivity would be 5% higher without four-phonon scattering, and 1% lower in the relaxation-time approximation.", "Our own correction for the longest sound waves, which phono3py's mesh samples poorly, gives 11% of the conductivity.", "By the fitted force constants, the lowest optical mode at Γ is 65 cm⁻¹, with 71% of its kinetic energy on Bi and 24% on Te; and the lowest mode of the waves that double the cell, at q = (1/2, 0, 0), is 49 cm⁻¹, moving the atoms mostly along c, with 47% of its kinetic energy on Bi, 34% on Te and 19% on Ru. A mode can be low because its atoms are heavy, so these shares needn't show which atom is held most loosely.", "A separate calculation of its harmonic spectrum, by frozen waves, found no imaginary mode at its own wavevectors."]}, "run_times": {"this_property": ["Drawing of randomly displaced supercells: 1 s on 4 vCPUs (Intel Xeon).", "r²SCAN single point, 95 runs: from 54 s (36 atoms, 3×3×3 k-mesh) to 9.0 min (60 atoms, 24 k-points) on 4 vCPUs, summing to 4.4 h.", "r²SCAN single point, 25 runs: from 26 s (36 atoms, 3×3×3 k-mesh) to 1.7 min (60 atoms, 16 k-points) on 16 vCPUs, summing to 20 min.", "r²SCAN single point, 2 runs: 4 s (60 atoms, 12 k-points) and 4 s (48 atoms, 24 k-points) on one H100 GPU.", "r²SCAN DFPT permittivity and Born charges with their ground state (12 atoms, 150 k-points, 486-point k-mesh for the density and further k-points of its own for the field's response): 3.1 min on 16 vCPUs (AMD EPYC).", "phono3py and FourPhonon, phonon Boltzmann transport with three-phonon scattering and randomly sampled four-phonon processes, after a fit of force constants to given forces (12 atoms, 729 three-phonon q-points): 5.8 min on 16 vCPUs (AMD EPYC).", "Together these used 25 vCPU-hours and 8 s of an H100."]}}